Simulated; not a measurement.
{"material": "NbNi₃ on AlGaAs₂(110)", "family": "metallic compounds on III–V and II–VI semiconductors", "design": {"semiconductor": "AlGaAs2", "face": "(110)", "contact": "NbNi3"}, "name": "NbNi₃ on AlGaAs₂(110)", "semiconductor": "AlGaAs2", "semiconductor_face": "(110)", "contact": "NbNi3", "contact_structure": "relaxed from COD 1522733", "contact_space_group": "Pmmn", "spin": "none, so any magnetic order is left out", "terminating_element": null, "segregated_element": null, "method": "Periodic cells of alternating semiconductor and contact, each with two interfaces and its own orientation of the contact, which takes the strain. The learned potential PET-MAD chose each cell's endings and arrangement. Our DFT code then relaxed all but the semiconductor's middle in r²SCAN (PAW, 480 eV). A barrier joins r²SCAN's Fermi level to the bulk's HSE06 band edges through the electrostatic potential in that middle, with spin–orbit coupling in the valence edge. It and the interface energy are means of the cell's two interfaces. The interface energy is against the bulk semiconductor and the strained contact, whose strain energy is the learned potential's, at the chemical potentials given, which are in the middle of any range that is left free, and against the pure element for any added atoms. That with no reservoir has each cell at the potentials that favour it least, of those that the two crystals allow with the difference between the two mixed elements held as given. A relaxation has settled once its forces are under 0.12 eV/Å and the next step promises under 0.03 eV, or once they are under 0.35 eV/Å and two steps have gained under 0.03 eV.", "check_against_measurements": {"summary": "This method failed its comparison with measurements on such contacts. Against 47 published barriers of cleanly laid contacts on III–V crystals, nearly all pure metals and two on an antimony-covered face, it was 0.30 eV off (root mean square), and 0.19 eV too low on average. The difference between two contacts on one crystal was 0.22 eV off, which is worse than the 0.17 eV of predicting none, though the difference between two semiconductors under one metal did beat that. These compounds, the ordered alloys and interface energies are unchecked. So these values are this method's, and aren't known to be a real contact's.", "properties": {}}, "notes": ["arsenic's chemical potential is against its layers as r²SCAN relaxed them, which lie much further apart than in grey arsenic", "every interface is clean and at 0 K; the search lets the outer 3 to 4 Å of each crystal mix, which for a reactive metal can take up most or all of the contact, as that may be only 11 Å thick", "the search is short and can miss the lowest arrangement, and the barriers have no image lowering or band bending", "the k-mesh is shifted to leave out the zone's centre, so states at a band's very edge aren't sampled; a negative barrier means that the Fermi level lies in the band, and its size is rough", "VASP supplied the band edges' small steps from the k-mesh to the true extrema, and the spin–orbit shift", "the two mixed elements' chemical potentials differ as the energies of formation of AlAs and GaAs do, or as nearly as the contact allows", "AlGaAs₂ is an ordered crystal, which stands for the alloy with equal parts", "a parent compound's calculated gap is 0.2 to 0.4 eV too narrow, so this crystal's is probably narrower than the real alloy's"], "caution": "Some of these results are doubtful; see the notes after them.", "electron_barrier_eV": 0.9, "hole_barrier_eV": 0.84, "hse06_band_gap_eV": 1.74, "interface_energy_J_per_m2": 1.13, "interface_energy_with_no_reservoir_J_per_m2": 1.32, "values_are": "means over the cells", "cells_without_a_result": 0, "barrier_standard_error_eV": 0.07, "barrier_standard_error_is": "from the 0.14 eV by which such a contact's cells usually scatter", "chemical_potentials_against_the_elements_eV": {"Al": -0.79, "Ga": -0.45, "As": -0.45, "Nb": -0.56, "Ni": -0.19}, "cells": [{"contact_face": "(110)", "contact_strains_percent": [2.6, -0.6], "area_angstrom2": 91.0, "formula": "Al28As52Ga24Nb18Ni72", "electron_barrier_eV": 0.9, "hole_barrier_eV": 0.84, "interface_energy_J_per_m2": 1.07, "k_mesh": [4, 2, 1], "largest_force_eV_per_angstrom": 0.045, "relaxation_settled": true, "thickest_mixed_layer_angstrom": 0.0, "contact_atoms": 90, "contact_atoms_over_3.6_angstrom_from_the_semiconductors": 43, "structure_from_the_learned_potential": {"lattice_angstrom": [[8.029, 0.0, 0.0], [0.0, 11.333, 0.0], [0.152, -5.514, 37.486]], "species": ["Ni", "Ni", "Ni", "Ni", "Ni", "Ni", "Nb", "Nb", "Nb", "Nb", "Nb", "Nb", "Ni", "Ni", "Ni", "Ni", "Ni", "Ni", "Ni", "Ni", "Ni", "Ni", "Ni", "Ni", "Ni", "Ni", "Ni", "Ni", "Ni", "Ni", "Al", "As", "Al", "As", "Al", "Al", "As", "As", "As", "As", "As", "As", "Ga", "Ga", "Ga", "Ga", "Al", "Al", "Al", "Al", "As", "As", "As", "As", "Ga", "As", "Ga", "As", "Ga", "As", "Ga", "As", "Al", "Al", "Al", "Al", "As", "As", "As", "As", "Ga", "As", "Ga", "As", "Ga", "As", "Ga", "As", "Al", "Al", "Al", "Al", "As", "As", "As", "As", "Ga", "As", "Ga", "As", "Ga", "As", "Ga", "As", "Al", "Al", "Al", "Al", "As", "As", "As", "As", "Ga", "As", "Ga", "As", "Ga", "As", "Ga", "As", "As", "As", "As", "As", "Al", "Al", "Al", "Al", "Ga", "Ga", "Ga", "As", "As", "As", "Ga", "As", "As", "As", "Al", "As", "Al", "As", "Al", "Al", "Ni", "Ni", "Ni", "Ni", "Ni", "Ni", "Ni", "Ni", "Ni", "Ni", "Ni", "Ni", "Ni", "Ni", "Ni", "Ni", "Ni", "Ni", "Nb", "Nb", "Nb", "Nb", "Nb", "Nb", "Ni", "Ni", "Ni", "Ni", "Ni", "Ni", "Ni", "Ni", "Ni", "Ni", "Ni", "Ni", "Ni", "Ni", "Ni", "Ni", "Ni", "Ni", "Nb", "Nb", "Nb", "Nb", "Nb", "Nb", "Ni", "Ni", "Ni", "Ni", "Ni", "Ni", "Ni", "Ni", "Ni", "Ni", "Ni", "Ni"], "cartesian_positions_angstrom": [[5.542, 11.498, -16.373], [3.666, 8.439, -16.356], [1.016, 0.872, -16.318], [6.334, 4.697, -16.315], [0.129, 7.739, -16.318], [2.83, 3.966, -16.285], [3.423, 1.477, -15.583], [1.546, 9.79, -15.557], [6.892, 2.252, -15.557], [0.705, 5.262, -15.534], [6.072, 9.038, -15.539], [4.146, 6.03, -15.486], [4.799, 3.581, -14.781], [3.967, 10.373, -14.793], [7.502, 11.081, -14.78], [2.036, 7.406, -14.764], [6.575, 6.658, -14.74], [1.351, 2.786, -14.71], [5.431, 0.939, -13.995], [6.996, 4.263, -13.951], [4.321, 8.083, -13.93], [8.004, 8.569, -13.853], [2.606, 4.73, -13.81], [1.83, 0.468, -13.779], [7.719, 1.635, -13.296], [0.47, 6.212, -13.249], [3.53, 2.255, -13.232], [4.955, 5.62, -13.197], [5.942, 9.978, -13.194], [2.289, 9.37, -13.172], [2.774, 6.88, -12.574], [3.84, 11.101, -12.564], [6.189, 7.644, -12.524], [0.173, 10.498, -12.515], [5.807, 2.748, -12.382], [1.599, 2.49, -12.092], [8.051, 4.336, -11.946], [3.795, 4.151, -11.818], [6.037, 1.521, -10.138], [2.041, 7.112, -10.153], [6.008, 7.078, -10.089], [1.93, 1.423, -9.924], [7.974, 11.342, -10.047], [4.006, 11.487, -10.015], [8.023, 5.725, -9.902], [3.993, 5.652, -9.829], [2.033, 8.511, -8.084], [6.047, 2.799, -8.041], [6.015, 8.487, -8.059], [1.984, 2.848, -7.976], [4.033, 9.928, -8.099], [8.017, 9.878, -8.077], [8.025, 4.239, -7.982], [4.029, 4.175, -7.934], [8.029, 0.0, -6.022], [6.022, 7.089, -6.022], [8.029, 5.667, -6.022], [6.022, 1.422, -6.022], [4.015, 0.0, -6.022], [2.007, 7.089, -6.022], [4.015, 5.667, -6.022], [2.007, 1.422, -6.022], [6.022, 8.5, -4.015], [6.022, 2.833, -4.015], [2.007, 8.5, -4.015], [2.007, 2.833, -4.015], [8.029, 9.911, -4.015], [8.029, 4.245, -4.015], [4.015, 9.911, -4.015], [4.015, 4.245, -4.015], [8.029, 0.0, -2.007], [6.022, 7.089, -2.007], [8.029, 5.667, -2.007], [6.022, 1.422, -2.007], [4.015, 0.0, -2.007], [2.007, 7.089, -2.007], [4.015, 5.667, -2.007], [2.007, 1.422, -2.007], [6.022, 8.5, 0.0], [6.022, 2.833, 0.0], [2.007, 8.5, 0.0], [2.007, 2.833, 0.0], [8.029, 9.911, 0.0], [8.029, 4.245, 0.0], [4.015, 9.911, 0.0], [4.015, 4.245, 0.0], [8.029, 0.0, 2.007], [6.022, 7.089, 2.007], [8.029, 5.667, 2.007], [6.022, 1.422, 2.007], [4.015, 0.0, 2.007], [2.007, 7.089, 2.007], [4.015, 5.667, 2.007], [2.007, 1.422, 2.007], [6.022, 8.5, 4.015], [6.022, 2.833, 4.015], [2.007, 8.5, 4.015], [2.007, 2.833, 4.015], [8.029, 9.911, 4.015], [8.029, 4.245, 4.015], [4.015, 9.911, 4.015], [4.015, 4.245, 4.015], [8.029, 0.0, 6.022], [6.022, 7.089, 6.022], [8.029, 5.667, 6.022], [6.022, 1.422, 6.022], [4.015, 0.0, 6.022], [2.007, 7.089, 6.022], [4.015, 5.667, 6.022], [2.007, 1.422, 6.022], [4.018, 4.174, 7.945], [7.994, 4.213, 7.989], [4.023, 9.899, 8.07], [8.028, 9.953, 8.094], [1.964, 2.852, 7.975], [6.061, 8.532, 8.03], [1.999, 8.534, 8.05], [6.013, 2.776, 8.055], [4.135, 5.784, 9.719], [0.095, 5.669, 9.921], [3.936, 11.393, 10.011], [1.906, 1.412, 9.945], [6.149, 7.133, 10.035], [2.096, 7.098, 10.055], [7.901, 11.338, 10.151], [5.929, 1.478, 10.173], [4.39, 4.652, 11.877], [0.309, 4.343, 12.051], [2.024, 2.494, 12.092], [7.797, 10.215, 12.507], [5.42, 2.479, 12.457], [3.456, 10.847, 12.525], [5.834, 7.335, 12.504], [2.312, 6.882, 12.515], [2.534, 4.461, 13.113], [6.376, 4.727, 13.156], [5.648, 11.557, 13.198], [0.12, 7.948, 13.21], [1.237, 0.637, 13.206], [3.832, 8.563, 13.257], [3.504, 1.569, 13.8], [4.283, 6.086, 13.84], [1.747, 9.702, 13.862], [7.316, 2.202, 13.818], [6.113, 9.267, 13.926], [0.604, 5.663, 13.928], [1.431, 2.844, 14.68], [4.68, 3.676, 14.66], [7.55, 11.179, 14.743], [6.6, 6.717, 14.747], [2.121, 7.444, 14.799], [4.039, 10.48, 14.803], [5.465, 1.273, 15.446], [7.228, 4.22, 15.489], [0.022, 8.756, 15.556], [4.565, 8.034, 15.553], [1.924, 0.455, 15.564], [2.639, 5.026, 15.563], [5.065, 5.589, 16.272], [3.298, 2.505, 16.279], [7.818, 1.817, 16.293], [5.961, 10.114, 16.329], [2.436, 9.39, 16.344], [0.536, 6.307, 16.336], [3.909, 11.316, 17.129], [6.534, 7.524, 17.144], [1.192, 3.722, 17.094], [0.215, 10.812, 17.14], [2.866, 7.041, 17.152], [5.555, 3.259, 17.082], [6.179, 0.698, 17.935], [0.816, 8.25, 17.958], [3.486, 4.449, 17.932], [4.337, 8.968, 17.959], [6.985, 5.167, 17.921], [1.662, 1.398, 17.946], [6.75, 9.559, 18.75], [1.383, 5.759, 18.735], [4.064, 1.992, 18.725], [7.527, 2.755, 18.726], [2.198, 10.327, 18.755], [4.857, 6.534, 18.722], [4.601, 10.924, 19.542], [7.285, 7.126, 19.524], [1.905, 3.353, 19.522], [0.076, 0.302, 19.534], [2.758, 7.852, 19.533], [5.435, 4.054, 19.507], [6.024, 1.505, 20.346], [0.711, 9.049, 20.363], [3.38, 5.26, 20.323], [2.36, 1.022, 20.358], [5.055, 8.577, 20.336], [7.741, 4.773, 20.331]]}, "structure_relaxed_in_r2scan": {"lattice_angstrom": [[8.029, 0.0, 0.0], [0.0, 11.333, 0.0], [0.167, -5.519, 37.464]], "species": ["Ni", "Ni", "Ni", "Ni", "Ni", "Ni", "Nb", "Nb", "Nb", "Nb", "Nb", "Nb", "Ni", "Ni", "Ni", "Ni", "Ni", "Ni", "Ni", "Ni", "Ni", "Ni", "Ni", "Ni", "Ni", "Ni", "Ni", "Ni", "Ni", "Ni", "Al", "As", "Al", "As", "Al", "Al", "As", "As", "As", "As", "As", "As", "Ga", "Ga", "Ga", "Ga", "Al", "Al", "Al", "Al", "As", "As", "As", "As", "Ga", "As", "Ga", "As", "Ga", "As", "Ga", "As", "Al", "Al", "Al", "Al", "As", "As", "As", "As", "Ga", "As", "Ga", "As", "Ga", "As", "Ga", "As", "Al", "Al", "Al", "Al", "As", "As", "As", "As", "Ga", "As", "Ga", "As", "Ga", "As", "Ga", "As", "Al", "Al", "Al", "Al", "As", "As", "As", "As", "Ga", "As", "Ga", "As", "Ga", "As", "Ga", "As", "As", "As", "As", "As", "Al", "Al", "Al", "Al", "Ga", "Ga", "Ga", "As", "As", "As", "Ga", "As", "As", "As", "Al", "As", "Al", "As", "Al", "Al", "Ni", "Ni", "Ni", "Ni", "Ni", "Ni", "Ni", "Ni", "Ni", "Ni", "Ni", "Ni", "Ni", "Ni", "Ni", "Ni", "Ni", "Ni", "Nb", "Nb", "Nb", "Nb", "Nb", "Nb", "Ni", "Ni", "Ni", "Ni", "Ni", "Ni", "Ni", "Ni", "Ni", "Ni", "Ni", "Ni", "Ni", "Ni", "Ni", "Ni", "Ni", "Ni", "Nb", "Nb", "Nb", "Nb", "Nb", "Nb", "Ni", "Ni", "Ni", "Ni", "Ni", "Ni", "Ni", "Ni", "Ni", "Ni", "Ni", "Ni"], "cartesian_positions_angstrom": [[5.539, 11.521, -16.379], [3.672, 8.448, -16.359], [1.029, 0.888, -16.328], [6.356, 4.705, -16.319], [0.128, 7.76, -16.316], [2.832, 3.974, -16.304], [3.425, 1.498, -15.584], [1.539, 9.807, -15.554], [6.889, 2.264, -15.546], [0.712, 5.262, -15.517], [6.056, 9.047, -15.537], [4.136, 6.036, -15.501], [4.806, 3.596, -14.788], [3.951, 10.381, -14.791], [7.488, 11.082, -14.781], [2.033, 7.42, -14.771], [6.544, 6.66, -14.746], [1.317, 2.813, -14.7], [5.455, 0.941, -13.99], [6.986, 4.288, -13.925], [4.285, 8.099, -13.92], [7.982, 8.58, -13.87], [2.638, 4.728, -13.824], [1.843, 0.497, -13.79], [7.728, 1.618, -13.249], [0.446, 6.238, -13.254], [3.561, 2.25, -13.225], [4.912, 5.632, -13.215], [5.932, 9.982, -13.187], [2.272, 9.402, -13.156], [2.733, 6.885, -12.578], [3.829, 11.144, -12.582], [6.171, 7.641, -12.536], [0.186, 10.502, -12.527], [5.812, 2.763, -12.364], [1.646, 2.518, -12.081], [8.087, 4.32, -11.944], [3.815, 4.137, -11.794], [6.046, 1.514, -10.131], [2.042, 7.102, -10.129], [6.007, 7.082, -10.087], [1.912, 1.409, -9.921], [7.964, 11.314, -10.054], [4.004, 11.494, -10.03], [8.023, 5.73, -9.914], [3.997, 5.65, -9.832], [2.042, 8.508, -8.082], [6.05, 2.799, -8.045], [6.021, 8.492, -8.063], [1.98, 2.848, -7.984], [4.035, 9.937, -8.095], [8.028, 9.877, -8.055], [8.021, 4.247, -7.985], [4.031, 4.175, -7.932], [8.029, 0.0, -6.022], [6.022, 7.089, -6.022], [8.029, 5.667, -6.022], [6.022, 1.422, -6.022], [4.015, 0.0, -6.022], [2.007, 7.089, -6.022], [4.015, 5.667, -6.022], [2.007, 1.422, -6.022], [6.022, 8.5, -4.015], [6.022, 2.833, -4.015], [2.007, 8.5, -4.015], [2.007, 2.833, -4.015], [8.029, 9.911, -4.015], [8.029, 4.245, -4.015], [4.015, 9.911, -4.015], [4.015, 4.245, -4.015], [8.029, 0.0, -2.007], [6.022, 7.089, -2.007], [8.029, 5.667, -2.007], [6.022, 1.422, -2.007], [4.015, 0.0, -2.007], [2.007, 7.089, -2.007], [4.015, 5.667, -2.007], [2.007, 1.422, -2.007], [6.022, 8.5, 0.0], [6.022, 2.833, 0.0], [2.007, 8.5, 0.0], [2.007, 2.833, 0.0], [8.029, 9.911, 0.0], [8.029, 4.245, 0.0], [4.015, 9.911, 0.0], [4.015, 4.245, 0.0], [8.029, 0.0, 2.007], [6.022, 7.089, 2.007], [8.029, 5.667, 2.007], [6.022, 1.422, 2.007], [4.015, 0.0, 2.007], [2.007, 7.089, 2.007], [4.015, 5.667, 2.007], [2.007, 1.422, 2.007], [6.022, 8.5, 4.015], [6.022, 2.833, 4.015], [2.007, 8.5, 4.015], [2.007, 2.833, 4.015], [8.029, 9.911, 4.015], [8.029, 4.245, 4.015], [4.015, 9.911, 4.015], [4.015, 4.245, 4.015], [8.029, 0.0, 6.022], [6.022, 7.089, 6.022], [8.029, 5.667, 6.022], [6.022, 1.422, 6.022], [4.015, 0.0, 6.022], [2.007, 7.089, 6.022], [4.015, 5.667, 6.022], [2.007, 1.422, 6.022], [4.027, 4.186, 7.95], [8.002, 4.224, 7.995], [4.026, 9.903, 8.066], [8.033, 9.95, 8.08], [1.975, 2.855, 7.983], [6.06, 8.526, 8.04], [2.002, 8.527, 8.058], [6.025, 2.781, 8.059], [4.12, 5.784, 9.745], [0.078, 5.638, 9.975], [3.958, 11.388, 10.031], [1.928, 1.416, 9.938], [6.142, 7.124, 10.038], [2.069, 7.083, 10.046], [7.934, 11.332, 10.162], [5.956, 1.469, 10.15], [4.346, 4.59, 11.872], [0.264, 4.273, 12.098], [2.009, 2.505, 12.099], [7.783, 10.22, 12.52], [5.462, 2.486, 12.431], [3.433, 10.846, 12.53], [5.799, 7.351, 12.512], [2.288, 6.892, 12.525], [2.498, 4.489, 13.12], [6.329, 4.76, 13.163], [5.646, 11.567, 13.184], [0.083, 7.942, 13.186], [1.259, 0.614, 13.162], [3.8, 8.581, 13.249], [3.513, 1.576, 13.8], [4.27, 6.086, 13.86], [1.706, 9.7, 13.896], [7.351, 2.21, 13.796], [6.088, 9.276, 13.937], [0.585, 5.686, 13.926], [1.447, 2.866, 14.687], [4.694, 3.665, 14.666], [7.564, 11.195, 14.736], [6.6, 6.719, 14.754], [2.125, 7.444, 14.809], [4.041, 10.505, 14.802], [5.471, 1.275, 15.439], [7.255, 4.213, 15.476], [0.017, 8.756, 15.541], [4.554, 8.033, 15.55], [1.918, 0.471, 15.547], [2.643, 5.026, 15.557], [5.067, 5.584, 16.281], [3.3, 2.493, 16.283], [7.802, 1.819, 16.302], [5.961, 10.107, 16.336], [2.418, 9.394, 16.35], [0.529, 6.292, 16.35], [3.911, 11.314, 17.124], [6.528, 7.524, 17.141], [1.189, 3.727, 17.099], [0.215, 10.814, 17.133], [2.864, 7.05, 17.155], [5.563, 3.25, 17.078], [6.183, 0.702, 17.924], [0.815, 8.258, 17.943], [3.494, 4.449, 17.924], [4.345, 8.974, 17.946], [6.988, 5.162, 17.909], [1.673, 1.404, 17.932], [6.763, 9.562, 18.731], [1.393, 5.757, 18.729], [4.076, 1.987, 18.713], [7.527, 2.768, 18.718], [2.199, 10.336, 18.732], [4.858, 6.537, 18.708], [4.6, 10.923, 19.534], [7.29, 7.132, 19.508], [1.91, 3.357, 19.52], [0.083, 0.305, 19.529], [2.761, 7.858, 19.515], [5.437, 4.053, 19.497], [6.034, 1.508, 20.325], [0.715, 9.061, 20.347], [3.39, 5.27, 20.315], [2.362, 1.028, 20.338], [5.08, 8.574, 20.31], [7.745, 4.789, 20.322]]}}, {"contact_face": "(111)", "contact_strains_percent": [2.4, 1.2], "area_angstrom2": 113.8, "formula": "Al35As65Ga30Nb26Ni88", "electron_barrier_eV": 0.84, "hole_barrier_eV": 0.9, "interface_energy_J_per_m2": 1.18, "k_mesh": [4, 2, 1], "largest_force_eV_per_angstrom": 0.077, "relaxation_settled": true, "thickest_mixed_layer_angstrom": 2.0, "contact_atoms": 114, "contact_atoms_over_3.6_angstrom_from_the_semiconductors": 56, "structure_from_the_learned_potential": {"lattice_angstrom": [[-4.015, 5.667, 0.0], [-12.044, -11.333, 0.0], [-3.728, -8.173, 37.644]], "species": ["Ni", "Ni", "Ni", "Ni", "Ni", "Ni", "Ni", "Ni", "Ni", "Nb", "Nb", "Ni", "Ni", "Nb", "Ni", "Ni", "Ni", "Ni", "Nb", "Nb", "Nb", "Ni", "Ni", "Ni", "Ni", "Ni", "Ni", "Ni", "Ni", "Ni", "Ni", "Ni", "As", "Al", "Al", "Ni", "As", "Al", "Al", "Al", "Ni", "As", "As", "As", "Ga", "As", "As", "Ga", "As", "As", "As", "Ga", "Ga", "Ga", "Al", "Al", "Al", "As", "Al", "Al", "As", "As", "As", "As", "Ga", "As", "Ga", "As", "Ga", "As", "Ga", "As", "Ga", "As", "Al", "Al", "Al", "Al", "Al", "As", "As", "As", "As", "As", "Ga", "As", "Ga", "As", "Ga", "As", "Ga", "As", "Ga", "As", "Al", "Al", "Al", "Al", "Al", "As", "As", "As", "As", "As", "Ga", "As", "Ga", "As", "Ga", "As", "Ga", "As", "Ga", "As", "Al", "Al", "Al", "Al", "Al", "As", "As", "As", "As", "As", "Ga", "As", "Ga", "As", "Ga", "As", "Ga", "As", "Ga", "As", "As", "As", "As", "As", "As", "Al", "Al", "Al", "Al", "Al", "Ga", "Ga", "Ga", "Ga", "As", "Ga", "As", "As", "As", "As", "As", "As", "Ni", "As", "As", "As", "Al", "Ni", "Al", "Al", "Nb", "Ni", "Nb", "Ni", "Al", "Ni", "Ni", "Ni", "Ni", "Ni", "Ni", "Al", "Ni", "Ni", "Ni", "Ni", "Ni", "Nb", "Nb", "Nb", "Ni", "Ni", "Ni", "Ni", "Ni", "Ni", "Nb", "Nb", "Nb", "Ni", "Ni", "Ni", "Ni", "Ni", "Ni", "Ni", "Ni", "Ni", "Ni", "Ni", "Ni", "Nb", "Nb", "Nb", "Ni", "Ni", "Ni", "Ni", "Ni", "Ni", "Nb", "Nb", "Nb", "Ni", "Ni", "Ni", "Ni", "Ni", "Ni", "Ni", "Ni", "Ni", "Ni", "Ni", "Ni", "Nb", "Nb", "Nb", "Ni", "Ni", "Ni", "Ni", "Ni", "Ni", "Nb", "Nb", "Nb", "Ni", "Ni", "Ni"], "cartesian_positions_angstrom": [[-10.104, -4.447, -16.314], [-7.522, 1.226, -16.315], [-0.801, 1.166, -16.26], [-11.475, -7.973, -15.827], [-8.806, -2.268, -15.784], [-6.122, 3.422, -15.767], [-3.778, 4.436, -15.587], [-6.51, -1.206, -15.586], [-9.119, -6.881, -15.56], [-5.231, 1.0, -15.162], [-14.518, -4.684, -15.141], [-12.14, -3.486, -15.051], [-5.473, -3.464, -15.037], [-7.799, -4.708, -15.0], [-2.732, 2.139, -15.005], [-4.131, -1.316, -14.521], [-10.794, -1.32, -14.453], [-13.431, -7.017, -14.463], [-11.048, -5.809, -14.453], [-8.498, -0.075, -14.318], [-1.717, -0.162, -14.224], [-7.231, 2.143, -14.029], [-12.499, -9.235, -13.995], [-9.867, -3.596, -14.0], [-7.433, -2.539, -13.719], [-4.608, 3.065, -13.707], [-10.123, -8.189, -13.694], [-15.294, -6.188, -13.226], [-6.087, -0.529, -13.169], [-3.853, 0.769, -13.169], [-8.743, -6.183, -13.031], [-13.079, -4.908, -13.065], [-11.906, -2.787, -12.794], [-5.313, -3.181, -12.653], [-2.417, 2.698, -12.616], [-6.471, -5.286, -12.453], [-12.024, -7.092, -12.354], [-5.888, 1.746, -12.204], [-11.132, -9.734, -12.183], [-8.508, -3.878, -12.098], [-10.799, -4.88, -12.046], [-8.199, -1.137, -11.987], [-3.978, -1.174, -12.018], [-4.974, 4.419, -11.871], [-7.865, -5.922, -10.377], [-5.852, -4.216, -10.24], [-2.084, 1.678, -10.146], [-12.043, -5.606, -10.104], [-14.182, -4.321, -9.977], [-9.778, -4.318, -9.974], [-6.032, 1.396, -9.846], [-3.959, 0.128, -9.864], [-0.234, 0.036, -9.858], [-7.977, -0.032, -9.806], [-6.029, -2.894, -8.109], [-10.045, -8.47, -8.038], [-10.052, -2.868, -8.028], [-7.994, -7.113, -8.151], [-2.007, 2.886, -8.028], [-6.051, 2.877, -7.946], [-12.036, -7.04, -8.087], [-4.036, -1.439, -8.006], [-8.035, -1.519, -7.94], [-4.058, 4.233, -7.955], [-12.044, -5.667, -6.022], [-2.007, 1.422, -6.022], [-8.029, -5.667, -6.022], [-14.051, -4.245, -6.022], [-8.029, 0.0, -6.022], [-10.037, -4.245, -6.022], [-4.015, 0.0, -6.022], [-6.022, -4.245, -6.022], [0.0, 0.0, -6.022], [-6.022, 1.422, -6.022], [-2.007, 2.833, -4.015], [-10.037, -8.5, -4.015], [-10.037, -2.833, -4.015], [-6.022, -2.833, -4.015], [-6.022, 2.833, -4.015], [-12.044, -7.089, -4.015], [-8.029, -7.089, -4.015], [-8.029, -1.422, -4.015], [-4.015, -1.422, -4.015], [-4.015, 4.245, -4.015], [-12.044, -5.667, -2.007], [-2.007, 1.422, -2.007], [-8.029, -5.667, -2.007], [-14.051, -4.245, -2.007], [-8.029, 0.0, -2.007], [-10.037, -4.245, -2.007], [-4.015, 0.0, -2.007], [-6.022, -4.245, -2.007], [0.0, 0.0, -2.007], [-6.022, 1.422, -2.007], [-2.007, 2.833, 0.0], [-10.037, -8.5, 0.0], [-10.037, -2.833, 0.0], [-6.022, -2.833, 0.0], [-6.022, 2.833, 0.0], [-12.044, -7.089, 0.0], [-8.029, -7.089, 0.0], [-8.029, -1.422, 0.0], [-4.015, -1.422, 0.0], [-4.015, 4.245, 0.0], [-12.044, -5.667, 2.007], [-2.007, 1.422, 2.007], [-8.029, -5.667, 2.007], [-14.051, -4.245, 2.007], [-8.029, 0.0, 2.007], [-10.037, -4.245, 2.007], [-4.015, 0.0, 2.007], [-6.022, -4.245, 2.007], [0.0, 0.0, 2.007], [-6.022, 1.422, 2.007], [-2.007, 2.833, 4.015], [-10.037, -8.5, 4.015], [-10.037, -2.833, 4.015], [-6.022, -2.833, 4.015], [-6.022, 2.833, 4.015], [-12.044, -7.089, 4.015], [-8.029, -7.089, 4.015], [-8.029, -1.422, 4.015], [-4.015, -1.422, 4.015], [-4.015, 4.245, 4.015], [-12.044, -5.667, 6.022], [-2.007, 1.422, 6.022], [-8.029, -5.667, 6.022], [-14.051, -4.245, 6.022], [-8.029, 0.0, 6.022], [-10.037, -4.245, 6.022], [-4.015, 0.0, 6.022], [-6.022, -4.245, 6.022], [0.0, 0.0, 6.022], [-6.022, 1.422, 6.022], [-12.098, -7.154, 7.951], [-4.015, -1.496, 7.996], [-8.025, -1.416, 8.011], [-7.982, -7.112, 8.006], [-4.047, 4.276, 8.056], [-10.016, -8.428, 7.96], [-6.004, 2.826, 8.021], [-6.042, -2.854, 8.049], [-2.085, 2.787, 8.105], [-10.015, -2.889, 8.115], [-12.006, -5.558, 9.743], [-0.051, 0.263, 9.863], [-7.95, 0.146, 9.875], [-3.941, -0.143, 9.994], [-14.022, -4.131, 9.951], [-8.066, -5.811, 10.07], [-5.848, 1.462, 10.127], [-6.099, -4.274, 10.102], [-9.996, -4.251, 10.208], [-2.148, 1.534, 10.288], [-8.541, -1.384, 11.722], [-11.615, -6.914, 11.809], [-6.104, -0.277, 11.857], [-4.175, -1.75, 11.923], [-3.407, 4.881, 11.983], [-12.041, -1.832, 12.03], [-6.475, -2.879, 12.15], [-2.674, 2.733, 12.321], [-10.249, -9.238, 12.374], [-5.024, 2.06, 12.469], [-11.186, -4.401, 12.737], [-6.507, -5.864, 12.81], [-8.226, 1.154, 12.864], [-13.394, -5.934, 12.899], [-1.551, 0.837, 13.22], [-12.361, -8.319, 13.429], [-9.528, -2.582, 13.47], [-9.919, -6.977, 13.455], [-6.874, 3.136, 13.627], [-4.701, 4.197, 13.681], [-7.374, -1.261, 13.739], [-8.617, -4.882, 13.898], [-15.358, -4.966, 14.048], [-6.071, 0.797, 14.178], [-6.317, -3.841, 14.29], [-3.571, 1.727, 14.399], [-12.974, -3.92, 14.373], [-4.986, -1.557, 14.586], [-11.573, -1.69, 14.74], [-14.348, -7.371, 14.756], [-11.879, -6.125, 14.818], [-9.284, -0.38, 14.928], [-2.594, -0.492, 14.982], [-10.618, -3.969, 15.278], [-8.018, 1.754, 15.373], [-1.243, 1.701, 15.442], [-10.936, -8.445, 15.516], [-5.534, 2.816, 15.663], [-8.253, -2.694, 15.647], [-9.583, -6.242, 15.878], [-4.242, 5.104, 15.991], [-6.956, -0.518, 16.022], [-13.966, -5.196, 16.175], [-7.3, -5.132, 16.147], [-4.589, 0.44, 16.208], [-12.605, -3.005, 16.653], [-5.91, -2.97, 16.631], [-3.197, 2.652, 16.715], [-10.272, -1.906, 16.901], [-3.596, -1.918, 16.867], [-12.914, -7.576, 16.868], [-11.601, -5.37, 17.278], [-8.97, 0.308, 17.358], [-2.244, 0.282, 17.362], [-9.277, -4.198, 17.456], [-6.601, 1.467, 17.504], [-11.898, -9.864, 17.468], [-7.935, -2.008, 18.019], [-5.237, 3.651, 18.029], [-10.594, -7.684, 17.948], [-5.554, -0.862, 18.143], [-14.914, -6.515, 18.142], [-8.252, -6.49, 18.105], [-6.932, -4.275, 18.532], [-4.238, 1.374, 18.564], [-13.599, -4.299, 18.532], [-11.264, -3.212, 18.778], [-4.568, -3.215, 18.778], [-1.867, 2.456, 18.799], [-9.921, -1.076, 19.284], [-3.204, -1.073, 19.261], [-12.573, -6.732, 19.237], [-7.554, -0.008, 19.505], [-0.835, 0.027, 19.49], [-10.229, -5.654, 19.475], [-8.924, -3.452, 19.93], [-6.215, 2.212, 19.927], [-11.576, -9.105, 19.913], [-6.541, -2.28, 20.078], [-3.836, 3.408, 20.112], [-9.213, -7.926, 20.042], [-5.212, -0.098, 20.56], [-14.609, -5.766, 20.596], [-7.899, -5.77, 20.58], [-2.821, 1.083, 20.717], [-12.222, -4.572, 20.698], [-5.523, -4.598, 20.715], [-4.207, -2.375, 21.131], [-13.581, -8.026, 21.173], [-10.897, -2.387, 21.192]]}, "structure_relaxed_in_r2scan": {"lattice_angstrom": [[-4.015, 5.667, 0.0], [-12.044, -11.333, 0.0], [-3.682, -8.189, 37.64]], "species": ["Ni", "Ni", "Ni", "Ni", "Ni", "Ni", "Ni", "Ni", "Ni", "Nb", "Nb", "Ni", "Ni", "Nb", "Ni", "Ni", "Ni", "Ni", "Nb", "Nb", "Nb", "Ni", "Ni", "Ni", "Ni", "Ni", "Ni", "Ni", "Ni", "Ni", "Ni", "Ni", "As", "Al", "Al", "Ni", "As", "Al", "Al", "Al", "Ni", "As", "As", "As", "Ga", "As", "As", "Ga", "As", "As", "As", "Ga", "Ga", "Ga", "Al", "Al", "Al", "As", "Al", "Al", "As", "As", "As", "As", "Ga", "As", "Ga", "As", "Ga", "As", "Ga", "As", "Ga", "As", "Al", "Al", "Al", "Al", "Al", "As", "As", "As", "As", "As", "Ga", "As", "Ga", "As", "Ga", "As", "Ga", "As", "Ga", "As", "Al", "Al", "Al", "Al", "Al", "As", "As", "As", "As", "As", "Ga", "As", "Ga", "As", "Ga", "As", "Ga", "As", "Ga", "As", "Al", "Al", "Al", "Al", "Al", "As", "As", "As", "As", "As", "Ga", "As", "Ga", "As", "Ga", "As", "Ga", "As", "Ga", "As", "As", "As", "As", "As", "As", "Al", "Al", "Al", "Al", "Al", "Ga", "Ga", "Ga", "Ga", "As", "Ga", "As", "As", "As", "As", "As", "As", "Ni", "As", "As", "As", "Al", "Ni", "Al", "Al", "Nb", "Ni", "Nb", "Ni", "Al", "Ni", "Ni", "Ni", "Ni", "Ni", "Ni", "Al", "Ni", "Ni", "Ni", "Ni", "Ni", "Nb", "Nb", "Nb", "Ni", "Ni", "Ni", "Ni", "Ni", "Ni", "Nb", "Nb", "Nb", "Ni", "Ni", "Ni", "Ni", "Ni", "Ni", "Ni", "Ni", "Ni", "Ni", "Ni", "Ni", "Nb", "Nb", "Nb", "Ni", "Ni", "Ni", "Ni", "Ni", "Ni", "Nb", "Nb", "Nb", "Ni", "Ni", "Ni", "Ni", "Ni", "Ni", "Ni", "Ni", "Ni", "Ni", "Ni", "Ni", "Nb", "Nb", "Nb", "Ni", "Ni", "Ni", "Ni", "Ni", "Ni", "Nb", "Nb", "Nb", "Ni", "Ni", "Ni"], "cartesian_positions_angstrom": [[-10.111, -4.443, -16.325], [-7.531, 1.233, -16.315], [-0.818, 1.158, -16.274], [-11.5, -7.982, -15.811], [-8.834, -2.273, -15.782], [-6.161, 3.403, -15.768], [-3.789, 4.431, -15.575], [-6.518, -1.211, -15.577], [-9.117, -6.875, -15.567], [-5.227, 0.989, -15.154], [-14.53, -4.71, -15.158], [-12.16, -3.485, -15.055], [-5.484, -3.47, -15.017], [-7.805, -4.719, -14.999], [-2.725, 2.124, -15.009], [-4.19, -1.335, -14.521], [-10.823, -1.342, -14.477], [-13.432, -7.032, -14.433], [-11.036, -5.799, -14.466], [-8.517, -0.074, -14.34], [-1.74, -0.186, -14.255], [-7.23, 2.093, -13.979], [-12.501, -9.31, -13.97], [-9.858, -3.617, -13.966], [-7.404, -2.52, -13.706], [-4.599, 3.081, -13.728], [-10.104, -8.168, -13.72], [-15.338, -6.118, -13.193], [-6.14, -0.437, -13.182], [-3.846, 0.761, -13.151], [-8.745, -6.163, -13.043], [-13.054, -4.898, -13.092], [-11.905, -2.774, -12.799], [-5.319, -3.174, -12.63], [-2.452, 2.763, -12.632], [-6.438, -5.289, -12.38], [-12.001, -7.099, -12.379], [-5.837, 1.805, -12.17], [-11.05, -9.648, -12.168], [-8.495, -3.87, -12.098], [-10.797, -4.881, -12.007], [-8.292, -1.137, -12.01], [-4.061, -1.172, -12.006], [-5.07, 4.43, -11.898], [-7.817, -5.887, -10.358], [-5.815, -4.19, -10.204], [-2.085, 1.673, -10.169], [-12.047, -5.618, -10.116], [-14.178, -4.349, -9.949], [-9.744, -4.317, -9.979], [-6.014, 1.365, -9.823], [-3.941, 0.11, -9.867], [-0.23, 0.016, -9.898], [-7.969, -0.045, -9.826], [-6.022, -2.891, -8.096], [-10.04, -8.474, -8.041], [-10.039, -2.873, -8.035], [-7.984, -7.11, -8.145], [-2.001, 2.879, -8.046], [-6.043, 2.871, -7.95], [-12.029, -7.038, -8.077], [-4.028, -1.439, -7.99], [-8.027, -1.514, -7.938], [-4.052, 4.236, -7.962], [-12.044, -5.667, -6.022], [-2.007, 1.422, -6.022], [-8.029, -5.667, -6.022], [-14.051, -4.245, -6.022], [-8.029, 0.0, -6.022], [-10.037, -4.245, -6.022], [-4.015, 0.0, -6.022], [-6.022, -4.245, -6.022], [0.0, 0.0, -6.022], [-6.022, 1.422, -6.022], [-2.007, 2.833, -4.015], [-10.037, -8.5, -4.015], [-10.037, -2.833, -4.015], [-6.022, -2.833, -4.015], [-6.022, 2.833, -4.015], [-12.044, -7.089, -4.015], [-8.029, -7.089, -4.015], [-8.029, -1.422, -4.015], [-4.015, -1.422, -4.015], [-4.015, 4.245, -4.015], [-12.044, -5.667, -2.007], [-2.007, 1.422, -2.007], [-8.029, -5.667, -2.007], [-14.051, -4.245, -2.007], [-8.029, 0.0, -2.007], [-10.037, -4.245, -2.007], [-4.015, 0.0, -2.007], [-6.022, -4.245, -2.007], [0.0, 0.0, -2.007], [-6.022, 1.422, -2.007], [-2.007, 2.833, 0.0], [-10.037, -8.5, 0.0], [-10.037, -2.833, 0.0], [-6.022, -2.833, 0.0], [-6.022, 2.833, 0.0], [-12.044, -7.089, 0.0], [-8.029, -7.089, 0.0], [-8.029, -1.422, 0.0], [-4.015, -1.422, 0.0], [-4.015, 4.245, 0.0], [-12.044, -5.667, 2.007], [-2.007, 1.422, 2.007], [-8.029, -5.667, 2.007], [-14.051, -4.245, 2.007], [-8.029, 0.0, 2.007], [-10.037, -4.245, 2.007], [-4.015, 0.0, 2.007], [-6.022, -4.245, 2.007], [0.0, 0.0, 2.007], [-6.022, 1.422, 2.007], [-2.007, 2.833, 4.015], [-10.037, -8.5, 4.015], [-10.037, -2.833, 4.015], [-6.022, -2.833, 4.015], [-6.022, 2.833, 4.015], [-12.044, -7.089, 4.015], [-8.029, -7.089, 4.015], [-8.029, -1.422, 4.015], [-4.015, -1.422, 4.015], [-4.015, 4.245, 4.015], [-12.044, -5.667, 6.022], [-2.007, 1.422, 6.022], [-8.029, -5.667, 6.022], [-14.051, -4.245, 6.022], [-8.029, 0.0, 6.022], [-10.037, -4.245, 6.022], [-4.015, 0.0, 6.022], [-6.022, -4.245, 6.022], [0.0, 0.0, 6.022], [-6.022, 1.422, 6.022], [-12.107, -7.157, 7.936], [-4.017, -1.491, 7.986], [-8.037, -1.385, 8.03], [-7.992, -7.107, 7.994], [-4.051, 4.277, 8.041], [-10.024, -8.429, 7.966], [-6.006, 2.818, 8.029], [-6.056, -2.836, 8.048], [-2.093, 2.786, 8.104], [-10.018, -2.878, 8.111], [-12.027, -5.559, 9.727], [-0.066, 0.234, 9.884], [-7.954, 0.203, 9.906], [-3.941, -0.14, 9.991], [-14.039, -4.142, 9.947], [-8.085, -5.82, 10.079], [-5.822, 1.478, 10.125], [-6.137, -4.249, 10.086], [-10.017, -4.255, 10.18], [-2.148, 1.532, 10.267], [-8.579, -1.365, 11.734], [-11.595, -6.88, 11.803], [-6.177, -0.273, 11.86], [-4.195, -1.742, 11.92], [-3.381, 4.864, 11.987], [-12.078, -1.837, 12.005], [-6.509, -2.846, 12.135], [-2.658, 2.7, 12.302], [-10.268, -9.233, 12.366], [-5.009, 2.063, 12.473], [-11.213, -4.34, 12.712], [-6.519, -5.929, 12.86], [-8.25, 1.204, 12.862], [-13.369, -5.929, 12.901], [-1.529, 0.804, 13.222], [-12.358, -8.317, 13.404], [-9.52, -2.581, 13.496], [-9.934, -7.004, 13.472], [-6.864, 3.136, 13.618], [-4.674, 4.205, 13.693], [-7.401, -1.242, 13.753], [-8.651, -4.9, 13.901], [-15.333, -4.975, 14.053], [-6.084, 0.82, 14.197], [-6.35, -3.803, 14.274], [-3.557, 1.741, 14.395], [-12.983, -3.912, 14.344], [-4.968, -1.544, 14.58], [-11.559, -1.688, 14.766], [-14.315, -7.362, 14.774], [-11.884, -6.134, 14.84], [-9.29, -0.357, 14.959], [-2.596, -0.483, 14.979], [-10.614, -3.963, 15.296], [-8.033, 1.771, 15.374], [-1.248, 1.705, 15.441], [-10.95, -8.451, 15.522], [-5.526, 2.837, 15.66], [-8.254, -2.677, 15.654], [-9.58, -6.249, 15.892], [-4.249, 5.097, 15.993], [-6.939, -0.508, 16.034], [-13.943, -5.193, 16.181], [-7.301, -5.138, 16.141], [-4.576, 0.461, 16.216], [-12.607, -3.01, 16.642], [-5.915, -2.98, 16.638], [-3.198, 2.656, 16.721], [-10.271, -1.9, 16.918], [-3.596, -1.914, 16.871], [-12.91, -7.573, 16.883], [-11.58, -5.38, 17.3], [-8.948, 0.303, 17.38], [-2.236, 0.269, 17.377], [-9.259, -4.195, 17.448], [-6.593, 1.477, 17.494], [-11.896, -9.863, 17.467], [-7.935, -2.01, 18.027], [-5.241, 3.645, 18.046], [-10.583, -7.693, 17.947], [-5.551, -0.852, 18.134], [-14.908, -6.512, 18.131], [-8.245, -6.479, 18.106], [-6.912, -4.278, 18.54], [-4.224, 1.376, 18.563], [-13.588, -4.3, 18.521], [-11.247, -3.227, 18.765], [-4.556, -3.217, 18.77], [-1.839, 2.447, 18.794], [-9.918, -1.077, 19.288], [-3.205, -1.079, 19.269], [-12.568, -6.737, 19.239], [-7.538, -0.018, 19.508], [-0.82, 0.026, 19.479], [-10.22, -5.665, 19.476], [-8.905, -3.476, 19.935], [-6.199, 2.19, 19.939], [-11.545, -9.113, 19.92], [-6.515, -2.291, 20.061], [-3.804, 3.399, 20.101], [-9.192, -7.935, 20.04], [-5.19, -0.117, 20.556], [-14.582, -5.776, 20.593], [-7.879, -5.781, 20.584], [-2.801, 1.081, 20.69], [-12.206, -4.576, 20.682], [-5.498, -4.604, 20.706], [-4.179, -2.406, 21.141], [-13.55, -8.04, 21.159], [-10.875, -2.405, 21.175]]}}, {"contact_face": "(010)", "contact_strains_percent": [2.8, -3.0], "area_angstrom2": 113.8, "formula": "Al36As71Ga35Nb30Ni102", "electron_barrier_eV": 0.85, "hole_barrier_eV": 0.89, "interface_energy_J_per_m2": 1.17, "rough_electron_barriers_at_the_semiconductors_upper_and_lower_faces_from_the_field_in_its_middle_eV": [0.93, 0.76], "k_mesh": [4, 2, 1], "largest_force_eV_per_angstrom": 0.055, "relaxation_settled": true, "thickest_mixed_layer_angstrom": 1.4, "contact_atoms": 132, "contact_atoms_over_3.6_angstrom_from_the_semiconductors": 81, "structure_from_the_learned_potential": {"lattice_angstrom": [[-8.029, 5.667, 0.0], [-4.015, -11.333, 0.0], [-0.575, 6.317, 41.87]], "species": ["Ni", "Ni", "Ni", "Ni", "Ni", "Ni", "Ni", "Ni", "Ni", "Ni", "Ni", "Ni", "Nb", "Nb", "Ni", "Ni", "Ni", "Nb", "Nb", "Nb", "Nb", "Ni", "Ni", "Ni", "Ni", "Ni", "Ni", "Ni", "Ni", "Ni", "Ni", "Ni", "Ni", "Ni", "Ni", "Ni", "As", "Al", "Al", "Al", "As", "As", "Al", "Ni", "As", "Al", "As", "As", "As", "As", "As", "As", "Ga", "As", "Ga", "Ga", "Ga", "Ga", "Al", "Al", "Al", "Al", "Al", "As", "As", "As", "As", "As", "Ga", "As", "Ga", "As", "Ga", "As", "Ga", "As", "Ga", "As", "Al", "Al", "Al", "Al", "Al", "As", "As", "As", "As", "As", "Ga", "As", "Ga", "As", "Ga", "As", "Ga", "As", "Ga", "As", "Al", "Al", "Al", "Al", "Al", "As", "As", "As", "As", "As", "Ga", "As", "Ga", "As", "Ga", "As", "Ga", "As", "Ga", "As", "Al", "Al", "Al", "Al", "Al", "As", "As", "As", "As", "As", "Ga", "As", "Ga", "As", "Ga", "As", "Ga", "As", "Ga", "As", "As", "As", "As", "As", "As", "Al", "Al", "Al", "Al", "Al", "Ga", "Ga", "Ga", "Ga", "As", "As", "Ga", "As", "As", "As", "As", "Al", "Al", "As", "As", "As", "Al", "Al", "As", "Al", "Ga", "As", "As", "Ga", "Ni", "Al", "As", "Ga", "Ga", "As", "Ga", "Ni", "Ni", "Ni", "Ni", "Ni", "Ni", "Ni", "As", "Ni", "Ni", "Ni", "Ni", "Ni", "Ni", "Nb", "Ni", "Nb", "Ni", "Nb", "Ni", "Nb", "Nb", "Nb", "Ni", "Ni", "Ni", "Ni", "Ni", "Ni", "Ni", "Ni", "Ni", "Ni", "Ni", "Ni", "Ni", "Ni", "Ni", "Ni", "Ni", "Ni", "Nb", "Nb", "Nb", "Nb", "Nb", "Nb", "Ni", "Ni", "Ni", "Ni", "Ni", "Ni", "Ni", "Ni", "Ni", "Ni", "Ni", "Ni", "Ni", "Ni", "Ni", "Ni", "Ni", "Ni", "Nb", "Nb", "Nb", "Nb", "Nb", "Nb", "Ni", "Ni", "Ni", "Ni", "Ni", "Ni", "Ni", "Ni", "Ni", "Ni", "Ni", "Ni", "Ni", "Ni", "Ni", "Ni", "Ni", "Ni", "Nb", "Nb", "Nb", "Nb", "Nb", "Nb"], "cartesian_positions_angstrom": [[-6.973, 0.469, -16.22], [-9.319, 1.78, -16.201], [-0.982, -1.369, -16.181], [-11.335, -3.865, -16.119], [-7.01, -8.916, -16.13], [-8.996, -5.166, -16.131], [-4.951, -3.262, -16.136], [-3.287, -0.08, -16.12], [-5.278, -5.75, -16.102], [-7.245, -1.984, -16.128], [-5.27, 3.714, -16.126], [-2.954, -7.068, -16.088], [-7.282, 2.703, -15.035], [-9.198, -2.969, -14.931], [-8.883, -0.419, -14.927], [-4.984, 1.477, -14.913], [-2.898, -2.272, -14.89], [-3.249, -4.807, -14.852], [-7.283, -6.628, -14.836], [-1.313, 0.856, -14.817], [-5.24, -1.03, -14.847], [-6.856, -4.122, -14.837], [-10.966, -6.053, -14.825], [-4.948, -7.918, -14.733], [-3.191, 2.472, -13.679], [-11.289, -3.724, -13.642], [-0.993, -1.462, -13.671], [-6.962, 0.527, -13.676], [-9.203, 1.69, -13.661], [-5.453, 3.656, -13.604], [-5.215, -5.734, -13.56], [-4.886, -3.242, -13.562], [-2.673, -7.035, -13.556], [-9.032, -5.13, -13.53], [-3.256, -0.137, -13.476], [-7.295, -2.021, -13.442], [-7.681, 5.67, -12.549], [-5.019, 1.449, -12.492], [-6.834, -4.241, -12.447], [-2.759, -2.588, -12.462], [-8.774, -0.411, -12.438], [-7.458, 2.796, -12.404], [-5.472, -9.24, -12.269], [-3.059, -4.98, -12.237], [-7.789, -6.869, -12.204], [-9.478, -3.124, -12.154], [-5.072, -1.329, -12.142], [-4.246, -7.067, -11.923], [-2.137, -3.971, -10.171], [-5.904, 1.409, -10.106], [-2.007, 1.298, -10.013], [-6.125, -4.241, -10.036], [-8.116, 0.268, -10.049], [-9.864, -4.149, -9.93], [-11.894, -5.514, -9.974], [-4.061, -0.163, -9.962], [-4.059, -5.526, -9.901], [-7.994, -5.761, -9.876], [-6.0, 2.786, -8.057], [-5.987, -8.546, -8.045], [-6.121, -2.818, -8.042], [-2.019, -2.811, -8.019], [-9.988, -2.753, -7.958], [-7.985, 4.22, -8.1], [-8.05, -1.302, -8.105], [-4.006, -7.086, -8.025], [-8.013, -7.194, -7.956], [-4.052, -1.509, -7.963], [-8.029, -5.667, -6.022], [-6.022, 1.422, -6.022], [-8.029, 0.0, -6.022], [-10.037, -4.245, -6.022], [-4.015, -5.667, -6.022], [-6.022, -9.911, -6.022], [-4.015, 0.0, -6.022], [-6.022, -4.245, -6.022], [0.0, 0.0, -6.022], [-2.007, -4.245, -6.022], [-6.022, 2.833, -4.015], [-10.037, -2.833, -4.015], [-6.022, -8.5, -4.015], [-6.022, -2.833, -4.015], [-2.007, -2.833, -4.015], [-8.029, -7.089, -4.015], [-8.029, -1.422, -4.015], [-4.015, -7.089, -4.015], [-4.015, -1.422, -4.015], [-8.029, 4.245, -4.015], [-8.029, -5.667, -2.007], [-6.022, 1.422, -2.007], [-8.029, 0.0, -2.007], [-10.037, -4.245, -2.007], [-4.015, -5.667, -2.007], [-6.022, -9.911, -2.007], [-4.015, 0.0, -2.007], [-6.022, -4.245, -2.007], [0.0, 0.0, -2.007], [-2.007, -4.245, -2.007], [-6.022, 2.833, 0.0], [-10.037, -2.833, 0.0], [-6.022, -8.5, 0.0], [-6.022, -2.833, 0.0], [-2.007, -2.833, 0.0], [-8.029, -7.089, 0.0], [-8.029, -1.422, 0.0], [-4.015, -7.089, 0.0], [-4.015, -1.422, 0.0], [-8.029, 4.245, 0.0], [-8.029, -5.667, 2.007], [-6.022, 1.422, 2.007], [-8.029, 0.0, 2.007], [-10.037, -4.245, 2.007], [-4.015, -5.667, 2.007], [-6.022, -9.911, 2.007], [-4.015, 0.0, 2.007], [-6.022, -4.245, 2.007], [0.0, 0.0, 2.007], [-2.007, -4.245, 2.007], [-6.022, 2.833, 4.015], [-10.037, -2.833, 4.015], [-6.022, -8.5, 4.015], [-6.022, -2.833, 4.015], [-2.007, -2.833, 4.015], [-8.029, -7.089, 4.015], [-8.029, -1.422, 4.015], [-4.015, -7.089, 4.015], [-4.015, -1.422, 4.015], [-8.029, 4.245, 4.015], [-8.029, -5.667, 6.022], [-6.022, 1.422, 6.022], [-8.029, 0.0, 6.022], [-10.037, -4.245, 6.022], [-4.015, -5.667, 6.022], [-6.022, -9.911, 6.022], [-4.015, 0.0, 6.022], [-6.022, -4.245, 6.022], [0.0, 0.0, 6.022], [-2.007, -4.245, 6.022], [-8.046, 4.235, 7.999], [-8.028, -1.428, 8.023], [-8.035, -7.094, 8.037], [-4.015, -1.417, 8.042], [-4.01, -7.106, 8.058], [-6.032, 2.856, 7.994], [-6.01, -2.83, 8.013], [-10.029, -2.838, 8.042], [-6.025, -8.514, 8.053], [-2.028, -2.855, 8.052], [-8.007, 5.711, 9.939], [-8.039, 0.021, 10.0], [-4.063, 0.054, 10.018], [-8.045, -5.654, 10.029], [-6.006, -4.341, 9.958], [-6.065, 1.454, 9.993], [-4.011, -5.774, 10.14], [-2.004, 1.426, 10.082], [-10.021, -4.208, 10.098], [-2.04, -4.272, 10.101], [-7.946, 4.314, 11.926], [-2.024, -2.601, 11.896], [-6.041, -2.934, 11.89], [-7.974, -1.385, 11.994], [-7.904, -7.128, 11.991], [-4.142, -1.383, 12.022], [-5.905, 2.858, 11.969], [-9.99, -2.769, 12.116], [-4.026, -7.12, 12.24], [-6.034, -8.771, 12.309], [-0.624, 0.337, 13.622], [-4.987, 1.618, 13.945], [-5.942, -4.135, 14.169], [-8.001, -0.328, 14.224], [-2.697, 1.171, 14.194], [-5.239, -1.577, 14.342], [-1.913, -2.848, 14.331], [-8.363, -6.774, 14.368], [-3.431, -5.939, 14.443], [-9.695, -3.648, 14.478], [-7.787, 4.251, 15.429], [-7.364, -2.436, 15.493], [-3.901, -3.321, 15.502], [-7.857, -4.842, 15.52], [-5.589, -6.205, 15.533], [-9.611, 0.946, 15.567], [-5.928, 0.349, 15.553], [-9.724, -1.486, 15.582], [-5.837, -8.586, 15.543], [-11.532, -4.573, 15.583], [-3.428, -0.783, 15.603], [-5.654, 3.035, 15.654], [-1.489, 0.254, 16.673], [-7.549, -7.222, 16.718], [-7.581, 2.082, 16.746], [-3.886, 1.466, 16.72], [-3.52, -5.423, 16.843], [-9.782, -5.994, 16.807], [-5.401, -1.638, 16.849], [-3.756, -7.902, 16.853], [-9.464, -3.475, 16.886], [-1.888, -2.333, 16.874], [-5.835, -4.128, 16.923], [-7.86, -0.423, 16.956], [-7.863, 4.335, 18.011], [-5.882, -8.877, 18.026], [-5.851, 0.561, 18.077], [-5.565, -6.394, 18.094], [-7.856, -5.093, 18.098], [-11.573, -4.513, 18.077], [-3.846, -3.22, 18.125], [-9.594, 1.139, 18.124], [-5.569, 3.054, 18.074], [-7.536, -2.625, 18.15], [-3.528, -0.717, 18.107], [-9.867, -1.326, 18.165], [-7.916, -0.439, 19.424], [-9.95, -6.117, 19.326], [-5.917, -4.224, 19.409], [-1.9, -2.331, 19.386], [-3.909, 1.456, 19.312], [-3.942, -8.018, 19.337], [-9.608, -3.572, 19.395], [-7.599, 2.114, 19.318], [-7.608, -7.349, 19.324], [-3.598, -5.465, 19.385], [-5.572, -1.662, 19.383], [-1.555, 0.221, 19.291], [-7.55, -2.624, 20.671], [-5.558, 3.046, 20.612], [-5.567, -6.41, 20.636], [-9.564, 1.158, 20.651], [-3.534, -0.721, 20.634], [-11.584, -4.519, 20.618], [-9.871, -1.318, 20.671], [-7.868, 4.34, 20.621], [-7.864, -5.11, 20.646], [-3.845, -3.207, 20.665], [-5.852, 0.576, 20.644], [-5.875, -8.889, 20.601], [-9.498, -3.499, 21.919], [-7.493, 2.17, 21.906], [-7.504, -7.286, 21.892], [-3.482, -5.386, 21.925], [-5.481, -1.603, 21.933], [-1.478, 0.273, 21.88], [-7.825, -0.378, 21.942], [-9.838, -6.061, 21.899], [-5.824, -4.158, 21.937], [-1.808, -2.271, 21.92], [-3.823, 1.499, 21.901], [-3.824, -7.943, 21.889], [-9.873, -1.317, 23.189], [-7.856, 4.335, 23.175], [-7.865, -5.103, 23.183], [-3.862, -3.21, 23.199], [-5.856, 0.561, 23.198], [-5.869, -8.888, 23.143], [-7.549, -2.615, 23.205], [-5.55, 3.037, 23.176], [-5.56, -6.398, 23.17], [-9.565, 1.157, 23.196], [-3.553, -0.74, 23.199], [-11.57, -4.526, 23.146], [-7.922, -0.438, 24.478], [-9.92, -6.119, 24.444], [-5.937, -4.21, 24.486], [-1.917, -2.352, 24.46], [-3.918, 1.428, 24.461], [-3.925, -8.008, 24.38], [-9.596, -3.562, 24.447], [-7.583, 2.102, 24.473], [-7.597, -7.344, 24.45], [-3.592, -5.443, 24.475], [-5.586, -1.666, 24.536], [-1.579, 0.194, 24.433]]}, "structure_relaxed_in_r2scan": {"lattice_angstrom": [[-8.029, 5.667, 0.0], [-4.015, -11.333, 0.0], [-0.573, 6.313, 41.858]], "species": ["Ni", "Ni", "Ni", "Ni", "Ni", "Ni", "Ni", "Ni", "Ni", "Ni", "Ni", "Ni", "Nb", "Nb", "Ni", "Ni", "Ni", "Nb", "Nb", "Nb", "Nb", "Ni", "Ni", "Ni", "Ni", "Ni", "Ni", "Ni", "Ni", "Ni", "Ni", "Ni", "Ni", "Ni", "Ni", "Ni", "As", "Al", "Al", "Al", "As", "As", "Al", "Ni", "As", "Al", "As", "As", "As", "As", "As", "As", "Ga", "As", "Ga", "Ga", "Ga", "Ga", "Al", "Al", "Al", "Al", "Al", "As", "As", "As", "As", "As", "Ga", "As", "Ga", "As", "Ga", "As", "Ga", "As", "Ga", "As", "Al", "Al", "Al", "Al", "Al", "As", "As", "As", "As", "As", "Ga", "As", "Ga", "As", "Ga", "As", "Ga", "As", "Ga", "As", "Al", "Al", "Al", "Al", "Al", "As", "As", "As", "As", "As", "Ga", "As", "Ga", "As", "Ga", "As", "Ga", "As", "Ga", "As", "Al", "Al", "Al", "Al", "Al", "As", "As", "As", "As", "As", "Ga", "As", "Ga", "As", "Ga", "As", "Ga", "As", "Ga", "As", "As", "As", "As", "As", "As", "Al", "Al", "Al", "Al", "Al", "Ga", "Ga", "Ga", "Ga", "As", "As", "Ga", "As", "As", "As", "As", "Al", "Al", "As", "As", "As", "Al", "Al", "As", "Al", "Ga", "As", "As", "Ga", "Ni", "Al", "As", "Ga", "Ga", "As", "Ga", "Ni", "Ni", "Ni", "Ni", "Ni", "Ni", "Ni", "As", "Ni", "Ni", "Ni", "Ni", "Ni", "Ni", "Nb", "Ni", "Nb", "Ni", "Nb", "Ni", "Nb", "Nb", "Nb", "Ni", "Ni", "Ni", "Ni", "Ni", "Ni", "Ni", "Ni", "Ni", "Ni", "Ni", "Ni", "Ni", "Ni", "Ni", "Ni", "Ni", "Ni", "Nb", "Nb", "Nb", "Nb", "Nb", "Nb", "Ni", "Ni", "Ni", "Ni", "Ni", "Ni", "Ni", "Ni", "Ni", "Ni", "Ni", "Ni", "Ni", "Ni", "Ni", "Ni", "Ni", "Ni", "Nb", "Nb", "Nb", "Nb", "Nb", "Nb", "Ni", "Ni", "Ni", "Ni", "Ni", "Ni", "Ni", "Ni", "Ni", "Ni", "Ni", "Ni", "Ni", "Ni", "Ni", "Ni", "Ni", "Ni", "Nb", "Nb", "Nb", "Nb", "Nb", "Nb"], "cartesian_positions_angstrom": [[-6.974, 0.479, -16.208], [-9.312, 1.785, -16.196], [-0.985, -1.368, -16.182], [-11.33, -3.859, -16.132], [-7.001, -8.919, -16.131], [-8.989, -5.157, -16.135], [-4.943, -3.269, -16.139], [-3.289, -0.077, -16.12], [-5.28, -5.743, -16.124], [-7.244, -1.975, -16.158], [-5.27, 3.723, -16.135], [-2.953, -7.059, -16.089], [-7.274, 2.717, -15.026], [-9.206, -2.952, -14.942], [-8.882, -0.412, -14.923], [-4.971, 1.492, -14.913], [-2.895, -2.266, -14.897], [-3.253, -4.805, -14.858], [-7.286, -6.621, -14.856], [-1.307, 0.859, -14.825], [-5.247, -1.031, -14.872], [-6.868, -4.109, -14.852], [-10.946, -6.04, -14.833], [-4.922, -7.904, -14.74], [-3.179, 2.484, -13.664], [-11.269, -3.725, -13.638], [-0.989, -1.474, -13.657], [-6.957, 0.523, -13.621], [-9.208, 1.702, -13.653], [-5.424, 3.653, -13.606], [-5.234, -5.73, -13.564], [-4.894, -3.229, -13.554], [-2.714, -7.019, -13.496], [-9.067, -5.132, -13.492], [-3.271, -0.142, -13.485], [-7.307, -2.022, -13.462], [-7.704, 5.688, -12.554], [-5.012, 1.466, -12.5], [-6.821, -4.216, -12.455], [-2.774, -2.56, -12.466], [-8.801, -0.435, -12.443], [-7.45, 2.802, -12.394], [-5.467, -9.263, -12.253], [-3.082, -4.946, -12.229], [-7.768, -6.829, -12.225], [-9.461, -3.1, -12.152], [-5.107, -1.3, -12.156], [-4.31, -7.062, -11.912], [-2.13, -3.941, -10.188], [-5.896, 1.391, -10.096], [-2.014, 1.272, -9.996], [-6.128, -4.254, -10.026], [-8.123, 0.256, -10.074], [-9.866, -4.155, -9.941], [-11.894, -5.535, -9.98], [-4.06, -0.191, -9.948], [-4.05, -5.523, -9.919], [-7.996, -5.77, -9.87], [-5.998, 2.778, -8.06], [-5.978, -8.548, -8.056], [-6.125, -2.827, -8.044], [-2.019, -2.814, -8.024], [-9.986, -2.756, -7.969], [-7.982, 4.218, -8.079], [-8.043, -1.299, -8.095], [-4.0, -7.078, -8.026], [-8.011, -7.196, -7.946], [-4.056, -1.519, -7.94], [-8.029, -5.667, -6.022], [-6.022, 1.422, -6.022], [-8.029, 0.0, -6.022], [-10.037, -4.245, -6.022], [-4.015, -5.667, -6.022], [-6.022, -9.911, -6.022], [-4.015, 0.0, -6.022], [-6.022, -4.245, -6.022], [0.0, 0.0, -6.022], [-2.007, -4.245, -6.022], [-6.022, 2.833, -4.015], [-10.037, -2.833, -4.015], [-6.022, -8.5, -4.015], [-6.022, -2.833, -4.015], [-2.007, -2.833, -4.015], [-8.029, -7.089, -4.015], [-8.029, -1.422, -4.015], [-4.015, -7.089, -4.015], [-4.015, -1.422, -4.015], [-8.029, 4.245, -4.015], [-8.029, -5.667, -2.007], [-6.022, 1.422, -2.007], [-8.029, 0.0, -2.007], [-10.037, -4.245, -2.007], [-4.015, -5.667, -2.007], [-6.022, -9.911, -2.007], [-4.015, 0.0, -2.007], [-6.022, -4.245, -2.007], [0.0, 0.0, -2.007], [-2.007, -4.245, -2.007], [-6.022, 2.833, 0.0], [-10.037, -2.833, 0.0], [-6.022, -8.5, 0.0], [-6.022, -2.833, 0.0], [-2.007, -2.833, 0.0], [-8.029, -7.089, 0.0], [-8.029, -1.422, 0.0], [-4.015, -7.089, 0.0], [-4.015, -1.422, 0.0], [-8.029, 4.245, 0.0], [-8.029, -5.667, 2.007], [-6.022, 1.422, 2.007], [-8.029, 0.0, 2.007], [-10.037, -4.245, 2.007], [-4.015, -5.667, 2.007], [-6.022, -9.911, 2.007], [-4.015, 0.0, 2.007], [-6.022, -4.245, 2.007], [0.0, 0.0, 2.007], [-2.007, -4.245, 2.007], [-6.022, 2.833, 4.015], [-10.037, -2.833, 4.015], [-6.022, -8.5, 4.015], [-6.022, -2.833, 4.015], [-2.007, -2.833, 4.015], [-8.029, -7.089, 4.015], [-8.029, -1.422, 4.015], [-4.015, -7.089, 4.015], [-4.015, -1.422, 4.015], [-8.029, 4.245, 4.015], [-8.029, -5.667, 6.022], [-6.022, 1.422, 6.022], [-8.029, 0.0, 6.022], [-10.037, -4.245, 6.022], [-4.015, -5.667, 6.022], [-6.022, -9.911, 6.022], [-4.015, 0.0, 6.022], [-6.022, -4.245, 6.022], [0.0, 0.0, 6.022], [-2.007, -4.245, 6.022], [-8.044, 4.241, 7.998], [-8.026, -1.424, 8.015], [-8.036, -7.091, 8.028], [-4.012, -1.409, 8.036], [-4.008, -7.101, 8.049], [-6.03, 2.858, 7.998], [-6.007, -2.828, 8.02], [-10.028, -2.837, 8.047], [-6.024, -8.513, 8.059], [-2.026, -2.85, 8.056], [-8.01, 5.713, 9.947], [-8.037, 0.019, 9.996], [-4.066, 0.044, 10.028], [-8.054, -5.654, 10.028], [-6.014, -4.35, 9.948], [-6.062, 1.446, 9.983], [-4.007, -5.77, 10.134], [-2.008, 1.427, 10.083], [-10.025, -4.202, 10.098], [-2.036, -4.269, 10.096], [-7.945, 4.299, 11.933], [-2.037, -2.596, 11.898], [-6.045, -2.947, 11.888], [-7.972, -1.392, 11.984], [-7.92, -7.134, 11.979], [-4.163, -1.406, 12.01], [-5.909, 2.831, 11.982], [-9.991, -2.772, 12.142], [-4.029, -7.107, 12.232], [-6.042, -8.752, 12.311], [-0.604, 0.341, 13.613], [-4.944, 1.568, 13.924], [-5.958, -4.111, 14.174], [-7.989, -0.342, 14.22], [-2.641, 1.213, 14.221], [-5.276, -1.571, 14.36], [-1.963, -2.826, 14.333], [-8.391, -6.795, 14.362], [-3.413, -5.969, 14.434], [-9.7, -3.669, 14.5], [-7.771, 4.23, 15.423], [-7.394, -2.476, 15.478], [-3.933, -3.348, 15.479], [-7.865, -4.874, 15.492], [-5.562, -6.189, 15.512], [-9.59, 0.953, 15.535], [-5.926, 0.38, 15.565], [-9.723, -1.488, 15.573], [-5.824, -8.564, 15.606], [-11.555, -4.592, 15.585], [-3.429, -0.79, 15.56], [-5.667, 3.005, 15.616], [-1.492, 0.252, 16.668], [-7.53, -7.21, 16.739], [-7.57, 2.084, 16.759], [-3.867, 1.466, 16.736], [-3.489, -5.407, 16.841], [-9.768, -5.989, 16.784], [-5.42, -1.634, 16.858], [-3.723, -7.898, 16.874], [-9.424, -3.457, 16.896], [-1.887, -2.324, 16.858], [-5.854, -4.122, 16.92], [-7.85, -0.43, 16.96], [-7.865, 4.341, 18.009], [-5.882, -8.854, 18.044], [-5.851, 0.564, 18.108], [-5.552, -6.384, 18.096], [-7.859, -5.082, 18.12], [-11.57, -4.52, 18.092], [-3.848, -3.204, 18.115], [-9.588, 1.152, 18.125], [-5.565, 3.066, 18.066], [-7.533, -2.618, 18.168], [-3.532, -0.711, 18.095], [-9.862, -1.316, 18.194], [-7.917, -0.437, 19.434], [-9.952, -6.114, 19.333], [-5.921, -4.219, 19.413], [-1.9, -2.329, 19.378], [-3.909, 1.45, 19.322], [-3.942, -8.02, 19.352], [-9.61, -3.571, 19.396], [-7.592, 2.106, 19.315], [-7.615, -7.34, 19.322], [-3.594, -5.46, 19.374], [-5.564, -1.661, 19.39], [-1.556, 0.22, 19.295], [-7.548, -2.62, 20.681], [-5.555, 3.052, 20.611], [-5.564, -6.407, 20.637], [-9.56, 1.163, 20.647], [-3.528, -0.721, 20.635], [-11.58, -4.517, 20.628], [-9.875, -1.31, 20.671], [-7.865, 4.343, 20.6], [-7.863, -5.105, 20.645], [-3.842, -3.207, 20.655], [-5.853, 0.584, 20.643], [-5.875, -8.885, 20.586], [-9.491, -3.492, 21.92], [-7.488, 2.179, 21.898], [-7.498, -7.28, 21.887], [-3.474, -5.38, 21.92], [-5.472, -1.601, 21.933], [-1.474, 0.276, 21.874], [-7.814, -0.368, 21.941], [-9.828, -6.048, 21.895], [-5.815, -4.15, 21.928], [-1.796, -2.263, 21.904], [-3.812, 1.506, 21.889], [-3.811, -7.934, 21.884], [-9.869, -1.308, 23.19], [-7.856, 4.344, 23.162], [-7.862, -5.1, 23.185], [-3.86, -3.206, 23.191], [-5.852, 0.566, 23.192], [-5.865, -8.885, 23.141], [-7.541, -2.615, 23.202], [-5.544, 3.039, 23.163], [-5.555, -6.393, 23.165], [-9.563, 1.166, 23.183], [-3.545, -0.738, 23.183], [-11.571, -4.517, 23.144], [-7.916, -0.436, 24.465], [-9.926, -6.125, 24.431], [-5.942, -4.21, 24.474], [-1.92, -2.349, 24.439], [-3.915, 1.424, 24.443], [-3.934, -8.001, 24.377], [-9.597, -3.56, 24.437], [-7.58, 2.106, 24.453], [-7.591, -7.349, 24.44], [-3.588, -5.442, 24.468], [-5.579, -1.663, 24.529], [-1.574, 0.198, 24.435]]}}, {"contact_face": "(100)", "contact_strains_percent": [3.6, -3.9], "area_angstrom2": 91.0, "formula": "Al28As62Ga32Nb26Ni84", "electron_barrier_eV": 1.01, "hole_barrier_eV": 0.73, "interface_energy_J_per_m2": 1.08, "k_mesh": [4, 2, 1], "largest_force_eV_per_angstrom": 0.043, "relaxation_settled": true, "thickest_mixed_layer_angstrom": 0.3, "contact_atoms": 110, "contact_atoms_over_3.6_angstrom_from_the_semiconductors": 70, "structure_from_the_learned_potential": {"lattice_angstrom": [[4.015, 5.667, 0.0], [-12.044, 5.667, 0.0], [3.012, -1.429, 45.0]], "species": ["Nb", "Nb", "Ni", "Nb", "Ni", "Ni", "Ni", "Ni", "Ni", "Nb", "Ni", "Ni", "Ni", "Ni", "Ni", "Ni", "Ni", "Ni", "Ga", "Ni", "Nb", "Ni", "Ni", "Nb", "Ni", "Nb", "Ni", "Ni", "Ni", "Ni", "Ni", "Ni", "As", "As", "As", "Ga", "As", "As", "Ga", "Ga", "As", "Al", "As", "Al", "Al", "Al", "As", "As", "As", "As", "As", "As", "Ga", "Ga", "Ga", "Ga", "Al", "Al", "Al", "Al", "As", "As", "As", "As", "Ga", "As", "Ga", "As", "Ga", "As", "Ga", "As", "Al", "Al", "Al", "Al", "As", "As", "As", "As", "Ga", "As", "Ga", "As", "Ga", "As", "Ga", "As", "Al", "Al", "Al", "Al", "As", "As", "As", "As", "Ga", "As", "Ga", "As", "Ga", "As", "Ga", "As", "Al", "Al", "Al", "Al", "As", "As", "As", "As", "Ga", "As", "Ga", "As", "Ga", "As", "Ga", "As", "As", "As", "As", "As", "Al", "Al", "Al", "Al", "Ga", "Ga", "Ga", "Ga", "As", "As", "As", "As", "As", "As", "Al", "Al", "Al", "As", "Al", "As", "Ga", "Ga", "As", "As", "Ga", "As", "As", "As", "Ni", "Ni", "Ni", "Ni", "Ni", "Ni", "Nb", "Ni", "Nb", "Ni", "Ni", "Nb", "Ni", "Ga", "Ni", "Ni", "Ni", "Ni", "Ni", "Ni", "Ni", "Ni", "Nb", "Ni", "Ni", "Ni", "Ni", "Ni", "Nb", "Ni", "Nb", "Nb", "Ni", "Ni", "Ni", "Ni", "Ni", "Ni", "Ni", "Ni", "Ni", "Ni", "Ni", "Ni", "Nb", "Nb", "Nb", "Nb", "Ni", "Ni", "Ni", "Ni", "Ni", "Ni", "Ni", "Ni", "Ni", "Ni", "Ni", "Ni", "Nb", "Nb", "Nb", "Nb", "Ni", "Ni", "Ni", "Ni", "Ni", "Ni", "Ni", "Ni", "Ni", "Ni", "Ni", "Ni", "Nb", "Nb", "Nb", "Nb"], "cartesian_positions_angstrom": [[2.234, 5.969, -18.371], [-3.768, 8.805, -18.281], [-6.291, 8.007, -18.283], [-8.835, 7.402, -18.262], [-3.504, 2.115, -18.31], [-8.076, 9.851, -18.293], [-9.552, 4.923, -18.288], [-7.044, 5.636, -18.279], [-1.019, 2.797, -18.304], [-2.784, 4.603, -18.254], [-1.997, 7.048, -18.271], [-0.263, 5.193, -18.27], [-11.287, 6.633, -18.264], [-4.546, 6.335, -18.218], [1.461, 3.489, -18.24], [-5.256, 3.777, -18.178], [-8.117, 4.591, -16.327], [-2.059, 1.728, -16.341], [-6.618, 9.5, -16.289], [3.735, 5.576, -16.281], [-0.532, 6.758, -16.262], [-3.097, 6.098, -16.21], [-9.109, 8.866, -16.173], [-5.697, 5.292, -16.176], [-4.894, 7.836, -16.152], [0.462, 2.409, -16.172], [-1.27, 4.231, -16.131], [1.2, 4.936, -16.149], [-9.871, 6.17, -16.099], [-7.41, 7.097, -16.094], [-2.326, 8.504, -16.07], [-3.828, 3.596, -16.01], [2.499, 5.95, -14.448], [-2.229, 2.935, -14.425], [-9.816, 7.612, -14.285], [-8.139, 5.564, -14.211], [-5.901, 7.034, -14.127], [-2.027, 7.099, -14.118], [-0.155, 5.071, -14.112], [-3.908, 5.325, -14.049], [-7.967, 10.029, -12.241], [-6.072, 8.52, -12.08], [-8.064, 4.271, -12.103], [-2.048, 8.518, -12.056], [-9.864, 8.563, -11.958], [-2.021, 2.923, -11.916], [0.065, 4.182, -11.888], [-4.056, 4.247, -11.875], [-1.963, 1.352, -10.062], [-6.043, 7.115, -10.051], [-10.024, 7.053, -10.049], [-2.029, 7.104, -10.044], [-7.976, 11.222, -10.119], [-8.022, 5.657, -10.049], [-0.004, 5.708, -9.982], [-4.054, 5.722, -9.944], [-1.993, 2.81, -8.052], [-10.025, 8.487, -8.042], [-6.037, 8.507, -8.026], [-2.011, 8.506, -8.023], [-8.031, 4.24, -8.038], [-8.032, 9.914, -8.031], [0.003, 4.236, -8.025], [-4.007, 4.229, -8.011], [-8.029, 5.667, -6.022], [-6.022, 7.089, -6.022], [-4.015, 5.667, -6.022], [-2.007, 7.089, -6.022], [4.015, 5.667, -6.022], [-10.037, 7.089, -6.022], [0.0, 5.667, -6.022], [-2.007, 1.422, -6.022], [-6.022, 8.5, -4.015], [-6.022, 2.833, -4.015], [2.007, 2.833, -4.015], [-2.007, 2.833, -4.015], [-8.029, 4.245, -4.015], [-4.015, 4.245, -4.015], [-8.029, 9.911, -4.015], [0.0, 4.245, -4.015], [-8.029, 5.667, -2.007], [-6.022, 7.089, -2.007], [-4.015, 5.667, -2.007], [-2.007, 7.089, -2.007], [4.015, 5.667, -2.007], [-10.037, 7.089, -2.007], [0.0, 5.667, -2.007], [-2.007, 1.422, -2.007], [-6.022, 8.5, 0.0], [-6.022, 2.833, 0.0], [-10.037, 8.5, 0.0], [-2.007, 2.833, 0.0], [-8.029, 4.245, 0.0], [-4.015, 4.245, 0.0], [-8.029, 9.911, 0.0], [0.0, 4.245, 0.0], [-8.029, 5.667, 2.007], [-6.022, 7.089, 2.007], [-4.015, 5.667, 2.007], [-2.007, 7.089, 2.007], [4.015, 5.667, 2.007], [-10.037, 7.089, 2.007], [0.0, 5.667, 2.007], [-2.007, 1.422, 2.007], [-6.022, 8.5, 4.015], [-6.022, 2.833, 4.015], [-10.037, 8.5, 4.015], [-2.007, 2.833, 4.015], [-8.029, 4.245, 4.015], [-4.015, 4.245, 4.015], [-8.029, 9.911, 4.015], [0.0, 4.245, 4.015], [-8.029, 5.667, 6.022], [-6.022, 7.089, 6.022], [-4.015, 5.667, 6.022], [-2.007, 7.089, 6.022], [4.015, 5.667, 6.022], [-10.037, 7.089, 6.022], [0.0, 5.667, 6.022], [-2.007, 1.422, 6.022], [-8.025, 9.895, 8.01], [-8.03, 4.235, 8.025], [-4.022, 4.245, 8.031], [-0.006, 4.239, 8.038], [-10.045, 8.505, 8.022], [-2.027, 2.84, 8.025], [-2.001, 8.485, 8.041], [-6.011, 8.476, 8.052], [-8.077, 11.388, 9.942], [-8.042, 5.706, 9.983], [-0.001, 5.655, 10.05], [-3.972, 5.552, 10.119], [-10.066, 7.103, 10.043], [-2.004, 7.048, 10.046], [-2.036, 1.446, 10.051], [-5.987, 7.018, 10.062], [-8.083, 9.911, 11.873], [-7.973, 4.176, 11.886], [-6.047, 8.59, 11.915], [-1.845, 8.554, 11.956], [-10.089, 8.516, 12.054], [-0.045, 4.271, 12.106], [-2.063, 2.848, 12.079], [-3.961, 4.352, 12.238], [-7.937, 10.996, 14.042], [-8.188, 5.069, 14.106], [-10.068, 7.094, 14.114], [-1.901, 1.359, 14.128], [-0.126, 5.566, 14.214], [-1.81, 7.606, 14.284], [-5.533, 5.939, 14.444], [-6.261, 8.592, 14.421], [-7.855, 9.254, 16.004], [1.678, 2.828, 16.068], [-1.841, 6.166, 16.1], [0.617, 7.085, 16.111], [-6.833, 4.926, 16.144], [-5.289, 9.884, 16.118], [-3.557, 8.067, 16.18], [-0.885, 2.159, 16.155], [2.323, 5.28, 16.176], [-5.097, 3.187, 16.175], [-11.134, 6.086, 16.204], [-8.566, 6.748, 16.254], [-4.297, 5.563, 16.282], [-2.605, 3.827, 16.293], [-6.074, 7.383, 16.334], [-0.096, 4.58, 16.327], [-9.277, 9.433, 18.173], [-6.569, 3.48, 18.242], [-0.537, 0.659, 18.215], [-3.26, 6.623, 18.268], [-8.296, 5.183, 18.255], [-10.032, 7.038, 18.259], [-6.804, 10.259, 18.244], [-5.037, 8.451, 18.3], [-7.521, 7.771, 18.298], [0.978, 5.626, 18.281], [-1.53, 4.913, 18.295], [-4.064, 4.172, 18.299], [-0.811, 7.391, 18.279], [-2.282, 2.334, 18.29], [0.238, 3.129, 18.286], [-5.797, 5.958, 18.37], [-0.836, 2.024, 20.376], [-1.834, 6.282, 20.396], [-6.864, 4.854, 20.405], [-7.861, 9.124, 20.364], [0.678, 7.001, 20.385], [-4.316, 5.575, 20.414], [-5.344, 9.835, 20.378], [1.698, 2.751, 20.368], [-11.127, 6.018, 20.363], [-0.088, 4.598, 20.387], [-5.105, 3.181, 20.39], [-6.102, 7.438, 20.42], [2.446, 5.196, 20.357], [-2.568, 3.773, 20.395], [-3.576, 8.031, 20.405], [-8.593, 6.614, 20.391], [0.986, 5.6, 22.488], [-4.03, 4.18, 22.52], [-5.037, 8.433, 22.506], [-10.058, 7.021, 22.482], [-0.518, 0.648, 22.48], [-1.518, 4.894, 22.51], [-6.53, 3.479, 22.51], [-7.538, 7.732, 22.496], [-2.263, 2.333, 22.51], [-3.264, 6.58, 22.514], [-8.286, 5.163, 22.497], [-9.293, 9.415, 22.477], [0.221, 3.146, 22.496], [-0.776, 7.394, 22.512], [-5.796, 5.977, 22.518], [-6.805, 10.229, 22.478], [-0.83, 2.041, 24.619], [-1.833, 6.271, 24.627], [-6.852, 4.864, 24.617], [-7.869, 9.105, 24.589], [0.7, 7.0, 24.623], [-4.336, 5.582, 24.628], [-5.319, 9.826, 24.591], [1.682, 2.752, 24.606], [-11.12, 6.02, 24.572], [-0.081, 4.599, 24.621], [-5.101, 3.181, 24.621], [-6.11, 7.43, 24.626], [2.449, 5.197, 24.594], [-2.565, 3.778, 24.643], [-3.568, 8.022, 24.624], [-8.596, 6.615, 24.601]]}, "structure_relaxed_in_r2scan": {"lattice_angstrom": [[4.015, 5.667, 0.0], [-12.044, 5.667, 0.0], [3.01, -1.422, 45.01]], "species": ["Nb", "Nb", "Ni", "Nb", "Ni", "Ni", "Ni", "Ni", "Ni", "Nb", "Ni", "Ni", "Ni", "Ni", "Ni", "Ni", "Ni", "Ni", "Ga", "Ni", "Nb", "Ni", "Ni", "Nb", "Ni", "Nb", "Ni", "Ni", "Ni", "Ni", "Ni", "Ni", "As", "As", "As", "Ga", "As", "As", "Ga", "Ga", "As", "Al", "As", "Al", "Al", "Al", "As", "As", "As", "As", "As", "As", "Ga", "Ga", "Ga", "Ga", "Al", "Al", "Al", "Al", "As", "As", "As", "As", "Ga", "As", "Ga", "As", "Ga", "As", "Ga", "As", "Al", "Al", "Al", "Al", "As", "As", "As", "As", "Ga", "As", "Ga", "As", "Ga", "As", "Ga", "As", "Al", "Al", "Al", "Al", "As", "As", "As", "As", "Ga", "As", "Ga", "As", "Ga", "As", "Ga", "As", "Al", "Al", "Al", "Al", "As", "As", "As", "As", "Ga", "As", "Ga", "As", "Ga", "As", "Ga", "As", "As", "As", "As", "As", "Al", "Al", "Al", "Al", "Ga", "Ga", "Ga", "Ga", "As", "As", "As", "As", "As", "As", "Al", "Al", "Al", "As", "Al", "As", "Ga", "Ga", "As", "As", "Ga", "As", "As", "As", "Ni", "Ni", "Ni", "Ni", "Ni", "Ni", "Nb", "Ni", "Nb", "Ni", "Ni", "Nb", "Ni", "Ga", "Ni", "Ni", "Ni", "Ni", "Ni", "Ni", "Ni", "Ni", "Nb", "Ni", "Ni", "Ni", "Ni", "Ni", "Nb", "Ni", "Nb", "Nb", "Ni", "Ni", "Ni", "Ni", "Ni", "Ni", "Ni", "Ni", "Ni", "Ni", "Ni", "Ni", "Nb", "Nb", "Nb", "Nb", "Ni", "Ni", "Ni", "Ni", "Ni", "Ni", "Ni", "Ni", "Ni", "Ni", "Ni", "Ni", "Nb", "Nb", "Nb", "Nb", "Ni", "Ni", "Ni", "Ni", "Ni", "Ni", "Ni", "Ni", "Ni", "Ni", "Ni", "Ni", "Nb", "Nb", "Nb", "Nb"], "cartesian_positions_angstrom": [[2.224, 5.967, -18.399], [-3.77, 8.795, -18.261], [-6.292, 7.997, -18.268], [-8.848, 7.403, -18.28], [-3.528, 2.102, -18.339], [-8.084, 9.839, -18.309], [-9.567, 4.905, -18.296], [-7.046, 5.632, -18.274], [-1.021, 2.793, -18.31], [-2.793, 4.587, -18.252], [-2.014, 7.033, -18.278], [-0.267, 5.189, -18.288], [-11.286, 6.621, -18.274], [-4.551, 6.326, -18.228], [1.437, 3.481, -18.239], [-5.257, 3.769, -18.166], [-8.142, 4.612, -16.306], [-2.075, 1.728, -16.35], [-6.632, 9.509, -16.31], [3.71, 5.566, -16.306], [-0.554, 6.779, -16.288], [-3.098, 6.106, -16.191], [-9.129, 8.858, -16.172], [-5.711, 5.273, -16.181], [-4.907, 7.854, -16.153], [0.45, 2.388, -16.152], [-1.265, 4.232, -16.126], [1.185, 4.954, -16.176], [-9.884, 6.189, -16.168], [-7.411, 7.096, -16.106], [-2.374, 8.507, -16.027], [-3.799, 3.612, -15.984], [2.477, 5.95, -14.459], [-2.182, 2.888, -14.412], [-9.754, 7.585, -14.301], [-8.101, 5.547, -14.178], [-5.906, 7.013, -14.118], [-1.985, 7.103, -14.095], [-0.127, 5.089, -14.12], [-3.886, 5.345, -14.045], [-7.946, 10.049, -12.24], [-6.081, 8.508, -12.067], [-8.069, 4.254, -12.081], [-2.039, 8.525, -12.054], [-9.837, 8.572, -11.983], [-2.01, 2.93, -11.915], [0.073, 4.179, -11.901], [-4.044, 4.262, -11.876], [-1.958, 1.363, -10.052], [-6.042, 7.11, -10.041], [-10.022, 7.068, -10.054], [-2.013, 7.107, -10.041], [-7.971, 11.234, -10.122], [-8.027, 5.658, -10.042], [0.007, 5.71, -9.99], [-4.045, 5.732, -9.942], [-1.989, 2.817, -8.05], [-10.019, 8.493, -8.045], [-6.039, 8.511, -8.026], [-2.006, 8.51, -8.024], [-8.03, 4.244, -8.032], [-8.029, 9.928, -8.031], [0.009, 4.245, -8.026], [-4.0, 4.238, -8.01], [-8.029, 5.667, -6.022], [-6.022, 7.089, -6.022], [-4.015, 5.667, -6.022], [-2.007, 7.089, -6.022], [4.015, 5.667, -6.022], [-10.037, 7.089, -6.022], [0.0, 5.667, -6.022], [-2.007, 1.422, -6.022], [-6.022, 8.5, -4.015], [-6.022, 2.833, -4.015], [2.007, 2.833, -4.015], [-2.007, 2.833, -4.015], [-8.029, 4.245, -4.015], [-4.015, 4.245, -4.015], [-8.029, 9.911, -4.015], [0.0, 4.245, -4.015], [-8.029, 5.667, -2.007], [-6.022, 7.089, -2.007], [-4.015, 5.667, -2.007], [-2.007, 7.089, -2.007], [4.015, 5.667, -2.007], [-10.037, 7.089, -2.007], [0.0, 5.667, -2.007], [-2.007, 1.422, -2.007], [-6.022, 8.5, 0.0], [-6.022, 2.833, 0.0], [-10.037, 8.5, 0.0], [-2.007, 2.833, 0.0], [-8.029, 4.245, 0.0], [-4.015, 4.245, 0.0], [-8.029, 9.911, 0.0], [0.0, 4.245, 0.0], [-8.029, 5.667, 2.007], [-6.022, 7.089, 2.007], [-4.015, 5.667, 2.007], [-2.007, 7.089, 2.007], [4.015, 5.667, 2.007], [-10.037, 7.089, 2.007], [0.0, 5.667, 2.007], [-2.007, 1.422, 2.007], [-6.022, 8.5, 4.015], [-6.022, 2.833, 4.015], [-10.037, 8.5, 4.015], [-2.007, 2.833, 4.015], [-8.029, 4.245, 4.015], [-4.015, 4.245, 4.015], [-8.029, 9.911, 4.015], [0.0, 4.245, 4.015], [-8.029, 5.667, 6.022], [-6.022, 7.089, 6.022], [-4.015, 5.667, 6.022], [-2.007, 7.089, 6.022], [4.015, 5.667, 6.022], [-10.037, 7.089, 6.022], [0.0, 5.667, 6.022], [-2.007, 1.422, 6.022], [-8.018, 9.903, 8.008], [-8.025, 4.243, 8.023], [-4.018, 4.26, 8.029], [-0.005, 4.243, 8.031], [-10.04, 8.509, 8.022], [-2.028, 2.843, 8.025], [-1.993, 8.492, 8.044], [-6.008, 8.483, 8.048], [-8.066, 11.398, 9.938], [-8.029, 5.708, 9.986], [-0.005, 5.656, 10.041], [-3.963, 5.564, 10.119], [-10.049, 7.105, 10.037], [-2.0, 7.064, 10.053], [-2.034, 1.442, 10.04], [-5.979, 7.026, 10.047], [-8.067, 9.925, 11.869], [-7.964, 4.174, 11.892], [-6.033, 8.593, 11.907], [-1.817, 8.567, 11.98], [-10.078, 8.524, 12.048], [-0.048, 4.254, 12.082], [-2.073, 2.84, 12.065], [-3.94, 4.377, 12.236], [-7.914, 11.007, 14.035], [-8.16, 5.081, 14.109], [-10.025, 7.101, 14.087], [-1.901, 1.344, 14.116], [-0.08, 5.548, 14.179], [-1.732, 7.583, 14.301], [-5.554, 5.942, 14.451], [-6.207, 8.544, 14.4], [-7.822, 9.271, 15.97], [1.636, 2.835, 16.022], [-1.858, 6.184, 16.171], [0.613, 7.092, 16.114], [-6.847, 4.946, 16.167], [-5.284, 9.888, 16.108], [-3.568, 8.048, 16.153], [-0.9, 2.182, 16.151], [2.31, 5.269, 16.174], [-5.118, 3.183, 16.176], [-11.133, 6.1, 16.175], [-8.587, 6.771, 16.27], [-4.324, 5.555, 16.304], [-2.62, 3.838, 16.318], [-6.09, 7.388, 16.339], [-0.119, 4.608, 16.307], [-9.278, 9.429, 18.156], [-6.595, 3.473, 18.24], [-0.543, 0.655, 18.216], [-3.259, 6.614, 18.276], [-8.3, 5.182, 18.267], [-10.048, 7.029, 18.257], [-6.812, 10.248, 18.23], [-5.038, 8.452, 18.299], [-7.544, 7.764, 18.318], [0.978, 5.627, 18.274], [-1.544, 4.899, 18.305], [-4.072, 4.164, 18.317], [-0.823, 7.396, 18.291], [-2.285, 2.325, 18.276], [0.235, 3.123, 18.258], [-5.806, 5.959, 18.389], [-0.829, 2.023, 20.361], [-1.821, 6.284, 20.405], [-6.858, 4.847, 20.418], [-7.85, 9.131, 20.365], [0.68, 7.003, 20.379], [-4.311, 5.577, 20.421], [-5.339, 9.839, 20.38], [1.7, 2.752, 20.358], [-11.132, 6.014, 20.357], [-0.093, 4.598, 20.377], [-5.108, 3.182, 20.393], [-6.106, 7.448, 20.427], [2.442, 5.188, 20.354], [-2.569, 3.77, 20.41], [-3.582, 8.019, 20.403], [-8.597, 6.612, 20.392], [0.973, 5.592, 22.486], [-4.039, 4.175, 22.534], [-5.041, 8.433, 22.505], [-10.066, 7.017, 22.482], [-0.531, 0.643, 22.478], [-1.531, 4.888, 22.518], [-6.539, 3.475, 22.514], [-7.546, 7.73, 22.496], [-2.26, 2.321, 22.513], [-3.258, 6.572, 22.521], [-8.282, 5.154, 22.5], [-9.29, 9.404, 22.475], [0.222, 3.148, 22.487], [-0.774, 7.397, 22.521], [-5.791, 5.984, 22.527], [-6.803, 10.235, 22.473], [-0.819, 2.049, 24.617], [-1.826, 6.272, 24.649], [-6.842, 4.867, 24.62], [-7.864, 9.098, 24.581], [0.7, 6.999, 24.634], [-4.333, 5.588, 24.646], [-5.314, 9.831, 24.596], [1.685, 2.756, 24.602], [-11.126, 6.029, 24.564], [-0.087, 4.595, 24.624], [-5.107, 3.184, 24.638], [-6.113, 7.434, 24.632], [2.444, 5.197, 24.586], [-2.571, 3.768, 24.646], [-3.568, 8.019, 24.619], [-8.603, 6.606, 24.605]]}}], "notes_on_the_results": {"notes": ["in 1 of its 4 cells the two crystals have mixed, so the interface isn't abrupt: the barrier there is that of the mixed layer found, and not of the contact's own crystal and face, and the interface energy includes the heat of that reaction, as far as this thin cell and short search let it go", "the search could add or remove atoms at the chemical potentials given, as if from a reservoir, and the interface energy includes what that gained; had the two crystals been their only source, with pure elements left over or the alloy's proportions shifted, the same cells would give 1.32 J/m², or less if those elements reacted in turn"]}, "run_times": ["structure search with the learned potential PET-MAD, 6 runs (194 to 310 atoms): 727 to 1,739 s each on 16 vCPUs (AMD EPYC).", "r²SCAN relaxation in our DFT code (194 atoms): 1,278 s on 16 vCPUs (Intel Xeon).", "r²SCAN single point in our DFT code (194 atoms): 546 s on 60 vCPUs (AMD EPYC).", "r²SCAN relaxation in our DFT code, 3 runs (232 to 274 atoms): 237 to 355 s each on 60 vCPUs (AMD EPYC).", "r²SCAN single point in our DFT code, 3 runs (232 to 274 atoms): 215 to 315 s each on 60 vCPUs (AMD EPYC)."]}